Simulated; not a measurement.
{"step": "N• + H₂ → N–H + H", "site": "a dangling bond on N, backed by two Si and one Al", "place": "1.2 Å into the amorphous Si₃N₄ from interface 1, the metal face, (0001), of Al₀.₂₅Ga₀.₇₅N under Si₃N₄", "stack": "Si₃N₄ on the polar faces of Al₀.₂₅Ga₀.₇₅N", "series": ["the step X• + H₂ → X–H + H (X is the site's own atom), at the dangling bonds in a stack of Si₃N₄ on the polar faces of Al₀.₂₅Ga₀.₇₅N", "X• + H₂ → X–H + H (X is the site's own atom), at the dangling bond that H154 leaves in a stack of Si₃N₄ on the polar faces of Al₀.₂₅Ga₀.₇₅N, and in stacks of the same bonding, by the channel's share of Al"], "model": "The clean cell has 292 atoms and is 11.5 × 11.5 Å in the plane. It repeats 12 Å of Al₀.₂₅Ga₀.₇₅N and 11 Å of amorphous Si₃N₄, with no vacuum. In the plane the Al₀.₂₅Ga₀.₇₅N has r²SCAN's lattice constant of GaN (a = 3.184 Å). About a quarter of each plane's cations are Al, at random, but its band edges are an ordered alloy's. The film is one small network of about 3.0 g/cm³, which stands in for the glass. 10% of its atoms are H, which its band edges and permittivity leave out. Interface 1 has ten Ga–N and three Al–N bonds to the film. Interface 2 has seven N–Si bonds to the film, with three threefold N atoms left unbonded to it. Both faces' bonding was chosen by counting electrons, to fill every bond and to offset the crystal's polarisation. In r²SCAN the highest filled level, which lies mostly on N in the film, is 0.5 eV over the channel's valence edge. The cell has one twofold N atom, five fourfold N atoms and one fivefold Si atom. The cell has the bonds of a model of Si₃N₄ on the polar faces of GaN. That is one of 48 networks that were annealed by switching bonds under a model of springs, with 21 H atoms on chosen sorts of site. The learned potential PET-MAD relaxed the lowest, and r²SCAN chose among eight for a low energy, a clean gap, a small field in the channel and a usual density. The cell was aged until 47 anneals and pushes with PET-MAD proposed nothing that r²SCAN put 0.01 eV lower. r²SCAN then relaxed its atoms and its period. A real interface has many local structures, and this is only one.", "method": "Plane-wave PAW DFT in our DFT code, with waves that fade out about a cutoff of 510 eV and end at 561, the one k-point (¼, ¼, ¼) and 0.01 eV of Gaussian smearing. A model of springs sketched routes for this step, with its possible partners and the sides from which they meet. A learned potential followed those, and proposed 2 routes. The meta-GGA r²SCAN took a single point at each one's top, and relaxed the ends of each, with all atoms free in a fixed lattice. It ran a climbing-image nudged elastic band of five inner images on 2 of them, and the one with about the lowest top is given, with a preference for the named bonds and for low ends. The screened hybrid HSE06 then relaxed that route's ends and band again. The values in the double range-separated hybrid HISS and the long-range corrected hybrid LC-ωPBE are single points on HSE06's structures. The values in r²SCAN+rVV10 and the GGA RPBE are single points on r²SCAN's structures. The periodic images of each stage's fitted dipole are removed by this study's own model of layered dielectrics. Every functional's start, top and end were solved with a search for lower electronic states. This is one step at one site of one model, and another mechanism can be lower. The energies have no vibrations, tunnelling or temperature.", "known_errors": "Against 10 measured activation energies of H₂'s reaction with dangling bonds and of the H's loss, with zero-point terms, HSE06 was 0.35 eV off on average (16% of their size). That missed our marks, but beat predicting no change between like cases. The others' mean misses were: HISS 0.36 eV (17%), r²SCAN 0.39 eV (18%). At the Si and Ge of a channel, its barriers counted from H₂ in the gas were on average 0.33 eV too low (21%), and its energies to free an H atom 0.48 eV too high (18%). Some of the measured barriers count from H₂ dissolved in the oxide, which could move that first error by 0.1 eV (6%) either way. Those are all in Si, SiGe, SiC or SiO₂, and no other material's, passivant's or step's energy was checked. In 162 cases drawn at random, a wider search from another seed found a top over 0.1 eV lower in r²SCAN for 11, by up to 1.05 eV (65% of its barrier). In 124 cases, VASP's r²SCAN barrier on the same structures differed by 0.01 eV on average (0.9%). A site alone was relaxed once from the clean stack's structure, with no search for lower forms. ", "notes": ["In HSE06 and r²SCAN the H that is given off ends bonded to Si203, and not as a free atom.", "In HSE06 and r²SCAN the program warned that an end may lie above its minimum, which would make the barrier from it too low.", "In HSE06 and r²SCAN the start lies under 0.03 eV below the top, and so is hardly a minimum.", "In HSE06 the path from the start has to climb at least 1.32 eV out of a well past the top, which is more than its barrier. So no rate is given that way.", "In HSE06 the path passes a well of at least 1.32 eV, so it is more than one step, and only one of its tops was climbed.", "In HSE06 the path dips at least 1.02 eV under its end on that side of the top, so the barrier from that dip is higher.", "In HISS the top's final energy lies 0.05 eV under an end's, which stands for it.", "In LC-ωPBE the top's final energy lies 0.07 eV under an end's, which stands for it."], "conventions": "The reaction energy is the end's less the start's. Each is this route's own local minimum, with the reactants or the products side by side, and their lowest form can lie well under it. Atoms keep their numbers in the clean stack, but for added ones and the site's own H, which follow those, and z runs across the layers. Each near atom is given in one periodic image, so a bond may cross the cell's edge. An IAO charge is an atom's charge in our DFT code's intrinsic atomic orbitals.", "bonds_in_HSE06": {"broken": ["H293–H294"], "formed": ["N153–H293", "Si203–H294"]}, "barrier_eV": {"HSE06": 0.0, "HISS": 0.0, "LC-ωPBE": 0.0, "r²SCAN": 0.01, "r²SCAN+rVV10": 0.01, "RPBE": 0.02}, "reverse_barrier_eV": {"HSE06": 0.71, "HISS": 0.78, "LC-ωPBE": 0.89, "r²SCAN": 0.57, "r²SCAN+rVV10": 0.57, "RPBE": 0.48}, "reaction_energy_eV": {"HSE06": -0.7, "HISS": -0.78, "LC-ωPBE": -0.89, "r²SCAN": -0.57, "r²SCAN+rVV10": -0.56, "RPBE": -0.47}, "agreement_of_the_functionals": {"spread_of_the_barrier": "0.02 eV, where HSE06's barrier is 0.00 eV", "all_give_the_reaction_energy_one_sign": true}, "paths": {"HSE06": {"distance_along_it_angstrom": [0.0, 0.4, 1.35, 2.57, 4.21, 5.57, 6.84], "uncorrected_energy_eV": [0.0, 0.0, -0.53, -1.72, -0.58, -0.41, -0.7], "lengths_angstrom": {"N153–H293": [2.32, 2.09, 1.66, 1.02, 1.03, 1.04, 1.03], "Si203–H294": [3.64, 3.69, 4.02, 4.06, 3.67, 2.57, 1.6], "H293–H294": [0.76, 0.78, 1.29, 1.74, 1.92, 1.78, 2.52]}}, "r²SCAN": {"distance_along_it_angstrom": [0.0, 0.3, 1.37, 2.56, 3.25, 4.42, 5.54], "uncorrected_energy_eV": [0.0, 0.01, -0.2, -0.27, -0.4, -0.27, -0.57], "lengths_angstrom": {"N153–H293": [2.33, 2.18, 1.37, 1.03, 1.03, 1.04, 1.03], "Si203–H294": [3.59, 3.63, 3.71, 3.59, 3.21, 2.42, 1.58], "H293–H294": [0.75, 0.77, 0.97, 1.69, 1.97, 1.83, 2.51]}}}, "hydrogen's_vibrations_in_r²SCAN": {"moving_atoms_with_all_others_held": ["H293", "H294"], "harmonic_modes_per_cm": {"start": [436, 511, 678, 823, 845, 4028], "top": [285, 421, 733, 854, 898, 3709], "end": [680, 951, 1072, 1083, 1602, 3160]}, "note": "The top's unstable mode needs atoms that are held here, so it isn't among these, and the top's zero-point term keeps a mode too many.", "zero_point_energy_to_add_eV": {"barrier": {"H": -0.026, "D": -0.018}, "reverse_barrier": {"H": -0.102, "D": -0.072}, "reaction_energy": {"H": 0.076, "D": 0.054}}}, "rates": {"about": "Estimates as (kT/h) exp(−barrier/kT), with any zero-point term above, and with no entropy or tunnelling. They are for atoms that already lie as at that end, so the supply of a reactant isn't in them. A barrier under 0.15 eV has none, nor has a path with no top between its ends, or an end that is held or that lies over a dip. The isotope ratio is from the harmonic partition functions of the modes above. An error of 0.1 eV is a factor of 18 at 125 °C, and of 6 at 400 °C.", "reverse at 125 °C": {"log10_per_second": {"r²SCAN": 7.0, "r²SCAN+rVV10": 7.0, "RPBE": 8.1}, "spread_in_decades": 1.1, "rate_over_that_with_D_for_every_moving_H": 1.7}, "reverse at 400 °C": {"log10_per_second": {"r²SCAN": 9.6, "r²SCAN+rVV10": 9.6, "RPBE": 10.3}, "spread_in_decades": 0.7, "rate_over_that_with_D_for_every_moving_H": 1.2}}, "electrons_in_HSE06": {"gap of Al₀.₂₅Ga₀.₇₅N, eV": 3.72, "start": {"iao_charges": {"H293": 0.0, "H294": 0.05, "N153": -0.97}, "hirshfeld_spins": {"N290": 0.46, "N153": 0.28}, "localised orbitals over the valence edge of Al₀.₂₅Ga₀.₇₅N": [{"eV": 1.8, "spin": "down", "filling": 0.0, "largest_shares": {"N290": 0.43, "N153": 0.25}}]}, "top": {"iao_charges": {"H293": -0.01, "H294": 0.07, "N153": -0.84}, "hirshfeld_spins": {"N153": 0.5, "N290": 0.22}, "localised orbitals over the valence edge of Al₀.₂₅Ga₀.₇₅N": [{"eV": 2.0, "spin": "down", "filling": 0.0, "largest_shares": {"N153": 0.46, "N290": 0.21}}]}, "end": {"iao_charges": {"H293": 0.32, "H294": -0.11, "N153": -0.92}, "hirshfeld_spins": {"N241": 0.49, "H294": 0.13}, "localised orbitals over the valence edge of Al₀.₂₅Ga₀.₇₅N": [{"eV": 2.94, "spin": "down", "filling": 0.0, "largest_shares": {"N241": 0.41, "H294": 0.2}}]}}, "ends_in_HSE06": {"start": [{"atom": "H293", "bonds_angstrom": {"H294": 0.757}}, {"atom": "H294", "bonds_angstrom": {"H293": 0.757}}, {"atom": "N153", "bonds_angstrom": {"Si200": 1.743, "Si218": 1.781, "Al144": 2.001}, "bond_angles_degrees": [114.6, 119.4, 126.0]}], "end": [{"atom": "H293", "bonds_angstrom": {"N153": 1.031}}, {"atom": "H294", "bonds_angstrom": {"Si203": 1.601}}, {"atom": "N153", "bonds_angstrom": {"H293": 1.031, "Si200": 1.863, "Si218": 1.878, "Al144": 2.041}, "bond_angles_degrees": [97.1, 101.3, 105.2, 112.7, 117.1, 119.0]}]}, "near_atoms_in_HSE06_angstrom": {"start": {"H294": [-0.19, 0.03, -0.08], "H293": [-0.93, -0.12, -0.04], "N272": [1.5, 0.92, -0.09], "H160": [-0.98, 2.05, -0.24], "N153": [-0.3, -2.36, -0.03], "Al144": [-0.34, -1.42, -1.79], "N132": [0.03, 0.37, -2.49], "Si201": [0.99, 2.19, 0.99], "N241": [-0.01, 1.31, 2.27], "Ga137": [-1.2, 1.78, -1.81], "Ga139": [1.78, 0.98, -1.93], "N240": [-2.75, -0.94, 0.34], "Si218": [-1.87, -2.42, 0.81], "Si200": [1.2, -3.04, 0.55], "Si217": [1.01, 0.2, 3.27], "Si203": [-1.65, 1.99, 2.62], "Si229": [-3.36, -0.11, 1.62], "Ga142": [-3.32, -0.57, -1.62], "N131": [0.96, -2.56, -2.58], "N269": [-1.46, -2.65, 2.53], "N291": [-3.14, 1.57, 1.87], "N267": [-0.03, -1.08, 3.87], "N284": [1.42, -3.02, 2.26], "N281": [-1.32, 3.56, 2.2], "N285": [-2.99, -0.66, 3.27], "Si205": [-1.76, -1.52, 3.95], "N276": [-2.92, -3.59, 0.06], "N290": [0.87, -4.64, -0.05], "Ga143": [0.54, -4.37, -1.97]}, "top, those over 0.1 Å from the start": {"H294": [0.0, 0.0, 0.0], "H293": [-0.72, -0.28, 0.07]}, "end, those over 0.1 Å from the start": {"H294": [-1.32, 0.56, 1.87], "H293": [0.01, -1.03, 0.45], "N272": [1.42, 0.85, -0.05], "H160": [-1.04, 1.9, -0.21], "N153": [-0.21, -1.96, 0.06], "Al144": [-0.33, -1.4, -1.9], "N241": [0.2, 1.44, 2.39], "N240": [-2.74, -0.81, 0.33], "Si218": [-1.9, -2.28, 0.82], "Si217": [1.12, 0.2, 3.33], "Si203": [-1.78, 1.92, 2.6], "Si229": [-3.39, 0.0, 1.64], "N291": [-3.35, 1.69, 1.9], "N276": [-2.87, -3.49, 0.05], "N290": [0.75, -4.56, -0.04]}}, "other_routes_in_r²SCAN": ["Its top lies 0.20 eV under the given one's, and in it N153–H293 doesn't change as named."], "run_times": ["r²SCAN relaxation in our DFT code (292 atoms): 58 s on 16 vCPUs (AMD EPYC).", "r²SCAN single point with a search for lower states in our DFT code, 5 runs (291 to 293 atoms): 137 to 672 s each on 16 vCPUs (AMD EPYC, Intel Xeon).", "sketches of the reaction's routes from a model of springs: 5 s on 2 vCPUs (AMD EPYC).", "searches for saddles and their ends with a learned potential, and not DFT (293 atoms): 92 s on one shared H100.", "r²SCAN single point in our DFT code, 2 runs (293 atoms): 92 to 119 s each on 16 vCPUs (AMD EPYC).", "r²SCAN relaxation of a reaction's end in our DFT code, 5 runs (291 to 293 atoms): 207 to 377 s each on 16 vCPUs (AMD EPYC, Intel Xeon).", "r²SCAN elastic band in our DFT code, 2 runs (293 atoms): 1,685 to 2,234 s each on 32 vCPUs (AMD EPYC, Intel Xeon).", "HSE06 relaxation in our DFT code (292 atoms): 342 s on 16 vCPUs (AMD EPYC).", "HSE06 single point with a search for lower states in our DFT code, 5 runs (291 to 293 atoms): 37 to 50 s each on one H200.", "HSE06 relaxation of a reaction's end in our DFT code, 3 runs (291 to 293 atoms): 24 to 42 s each on one H200.", "HSE06 elastic band in our DFT code (293 atoms): 419 s on one H200.", "HISS single point with a search for lower states in our DFT code, 5 runs (291 to 293 atoms): 51 to 65 s each on one H200.", "RPBE single point with a search for lower states in our DFT code, 5 runs (291 to 293 atoms): 109 to 437 s each on 16 vCPUs (AMD EPYC, Intel Xeon).", "r²SCAN+rVV10 single point with a search for lower states in our DFT code, 5 runs (291 to 293 atoms): 191 to 350 s each on 16 vCPUs (AMD EPYC, Intel Xeon).", "LC-ωPBE single point with a search for lower states in our DFT code, 5 runs (291 to 293 atoms): 79 to 93 s each on one H200.", "r²SCAN displacements of hydrogen in our DFT code, 3 runs (293 atoms): 553 to 1,963 s each on 16 vCPUs (AMD EPYC, Intel Xeon)."]}